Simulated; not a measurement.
{"material": "amorphous SiO₂/largely crystalline HfO₂ with an oxide layer of Sm", "family": "dipole layers between amorphous silica and largely crystalline hafnia", "design": {"dopant": "Sm", "codopant": null, "share": 50}, "added_cations_1e14_per_cm2": {"Sm": 7.26}, "method": "Learned potentials made this structure. NEP89 quenched the two films, and PET-MAD relaxed them, and then, with every mass set to 25 u, melted the middle of the stack at 5000 K, held it at 3200 K for 4.5 ps, cooled it to 1400 K in 9 ps and then to 100 K, and relaxed it. r²SCAN in our DFT code at 500 eV (PAW, Γ point, dipole correction) then relaxed it for up to 12 steps, towards 0.12 eV/Å. Atoms tagged 0 stayed where the potentials put them, and those tagged 2 moved as one body. The undoped stacks' and crystalline oxides' values were calculated beforehand in our DFT code, with the same PAW files. A threshold shift is the vacuum step of a blank, which is the same stack with a layer of HfO₂, less this stack's. The learned potential is poor for open 4f shells, so it melted Y in place of Sm, and only the DFT relaxation tells the two apart. There Sm is trivalent, with its 4f electrons held in the core, so their levels are left out of the gap.", "check_against_measurements": "This method missed its check: for six elements, differences between mean shifts were 0.32 V off, where 0.25 was allowed and predicting no change gives 0.44. That supports a large change's direction, and not its size. The other quantities are unchecked. No measured shift was compared for Sm.", "limits": "There is no silicon channel, gate metal or fixed charge, and the layer was put at the interface by hand. The potentials have no explicit long-range electrostatics. PET-MAD's energies favour large dipoles more than r²SCAN's do, so it probably exaggerates differences between layers. The slab's free faces can set its gap. The melt's height is fixed by an assumed volume for each oxide, which the added thickness mostly repeats.", "note": "This is one small glass. Its step scatters from glass to glass by 0.6 to 1.2 V, depending on the layer, so only the mean of many is a prediction. A state's shares are as our DFT code divides it among the atoms, and another division would give other shares.", "caution": "Some of these results are doubtful; see the notes after them.", "zero_of_the_shifts": "The blank only adds HfO₂ to HfO₂, which should shift nothing, yet its vacuum step lies 0.26 ± 0.05 V from that of the stack with no layer, for an unknown cause. So the zero of these shifts is unsure by about that much, and those from the blank were mostly more negative than the measured ones.", "threshold_shift_of_all_cells_V": {"mean": -0.612, "standard_error": 0.08, "cells": 127, "mean_from_the_stack_with_no_layer": -0.344}, "left_out_of_the_mean_because": "the gap was under 0.2 eV", "r2SCAN": {"vacuum_step_hafnia_less_silica_eV": -3.036, "slab_gap_eV": 0.044, "highest_filled_state_shares": {"O": 0.96, "Si": 0.04, "Hf": 0.0, "Sm": 0.0}, "lowest_empty_state_shares": {"O": 0.47, "Si": 0.01, "Hf": 0.19, "Sm": 0.32}, "threshold_shift_V": 1.671, "largest_force_left_eV_per_angstrom": 0.263, "dopants": {"Sm": {"effective_coordination_number": 5.65, "oxygen_bond_angstrom": 2.358, "share_of_its_oxygens_on_Si": 0.52, "share_of_its_oxygens_on_Hf": 0.52}}, "Si_O_Si_bridges": 40, "oxygens_on_one_Si": 15, "O_O_bonds": 0}, "structure_from_the_learned_potentials": {"cell_angstrom": [10.5, 10.5, 29.0], "elements": "O O O O O Si Si O Si Si Si Si O O O O O O Si O O O Si O Si Si O Si Si O O O O O O Si O O O O Si O O O O Si Si Si O O O Si Si Si O O O O O O O Si O O O Si O O Si Si O O Hf O O O Hf Hf O O O O Hf O O Hf O O Hf O Hf O O O Hf O O O O O Hf Hf O O O O O O O Hf O O O O O O O Hf Hf Hf Hf O O O O O Hf O O Hf Hf O O Hf Hf O O Hf Hf O Hf Hf O O Sm O Sm O O Sm Sm O Sm Sm O O O Sm O O O Sm O O", "tags": "00011101110100101100001110110011101000110001010010101100001001111000111112211211212111211122221112222112222221121112112221112222221211211211122111111111111111111111", "positions_angstrom": [[0.65, 7.372, 8.522], [7.923, 1.244, 8.751], [8.606, 9.774, 5.738], [3.942, 6.901, 16.267], [3.083, 10.465, 10.68], [7.891, 6.828, 9.918], [7.054, 9.508, 6.18], [6.976, 7.084, 11.227], [8.046, 2.853, 9.129], [7.918, 3.134, 13.392], [3.577, 5.791, 7.113], [4.458, 7.802, 14.992], [9.646, 9.429, 8.045], [1.666, 3.479, 5.186], [8.967, 8.045, 10.039], [0.365, 2.667, 7.284], [0.299, 4.787, 11.768], [0.796, 6.729, 13.642], [6.63, 6.561, 6.916], [2.725, 1.775, 6.807], [2.504, 6.864, 6.514], [7.392, 6.573, 8.36], [4.473, 0.684, 10.931], [0.848, 1.104, 11.419], [6.532, 0.593, 12.958], [6.426, 0.661, 8.488], [5.582, 0.372, 9.818], [9.389, 4.408, 11.108], [10.016, 9.482, 6.477], [9.395, 3.806, 5.413], [9.273, 3.047, 10.199], [8.821, 5.514, 10.132], [5.085, 0.181, 12.365], [0.58, 0.2, 6.294], [6.632, 2.332, 12.518], [1.262, 1.297, 7.297], [8.175, 3.65, 7.726], [7.003, 2.709, 5.487], [6.682, 3.333, 10.034], [5.243, 4.585, 12.138], [0.353, 3.848, 6.137], [1.536, 0.612, 8.726], [5.041, 6.431, 7.204], [4.424, 2.318, 11.058], [3.737, 4.37, 6.367], [10.139, 7.472, 14.531], [5.783, 1.675, 5.796], [3.136, 2.977, 5.802], [7.7, 10.151, 12.402], [4.432, 2.27, 5.069], [3.5, 9.151, 15.13], [7.929, 3.869, 6.139], [1.13, 5.212, 13.107], [1.515, 0.209, 10.284], [6.676, 9.743, 7.753], [6.801, 7.912, 6.011], [5.627, 1.62, 7.43], [6.175, 0.134, 5.354], [0.201, 7.977, 15.992], [0.434, 5.36, 6.754], [0.163, 8.031, 6.061], [10.264, 8.516, 9.224], [0.649, 9.31, 10.354], [8.34, 4.285, 12.379], [9.549, 8.714, 13.651], [0.928, 6.899, 6.967], [2.892, 5.455, 8.544], [7.207, 5.324, 6.029], [5.701, 3.267, 11.324], [4.163, 5.166, 13.281], [2.684, 5.176, 12.65], [8.818, 6.517, 14.621], [10.282, 2.345, 18.547], [1.57, 10.485, 21.918], [10.315, 8.09, 23.928], [6.724, 3.829, 20.093], [6.82, 7.459, 18.346], [3.318, 1.402, 22.402], [1.659, 6.275, 18.26], [10.319, 1.076, 20.248], [6.819, 0.032, 23.873], [4.978, 0.878, 18.409], [10.316, 6.65, 22.405], [6.831, 9.004, 19.952], [4.971, 3.464, 18.142], [8.59, 4.944, 19.805], [5.066, 7.765, 22.115], [3.362, 8.985, 19.942], [1.565, 10.172, 19.806], [0.477, 0.654, 14.907], [5.067, 9.238, 23.503], [8.578, 5.236, 21.919], [3.317, 0.032, 23.875], [8.564, 7.762, 22.117], [3.242, 2.171, 18.469], [3.165, 1.078, 20.207], [8.563, 8.542, 18.165], [6.813, 8.091, 23.931], [5.066, 2.516, 22.111], [6.818, 5.281, 23.874], [5.067, 3.988, 23.502], [1.573, 4.948, 19.78], [10.361, 9.022, 19.904], [10.32, 5.281, 23.878], [3.317, 5.283, 23.876], [3.318, 8.092, 23.929], [8.578, 10.485, 21.919], [1.569, 5.235, 21.919], [10.319, 0.03, 23.876], [10.426, 7.55, 18.444], [10.367, 3.807, 19.955], [8.567, 2.513, 22.116], [3.275, 6.326, 20.27], [1.702, 8.792, 18.094], [4.965, 6.14, 18.446], [1.566, 7.763, 22.118], [8.405, 3.487, 18.312], [3.369, 7.476, 18.499], [3.315, 6.652, 22.404], [6.814, 6.652, 22.405], [1.567, 9.238, 23.504], [1.634, 3.418, 17.977], [7.037, 6.381, 20.064], [1.367, 0.889, 18.163], [5.072, 10.489, 21.918], [10.319, 2.841, 23.926], [8.567, 9.236, 23.504], [6.815, 2.842, 23.928], [1.57, 2.513, 22.114], [1.569, 3.987, 23.503], [8.588, 10.085, 19.756], [3.319, 2.841, 23.928], [3.233, 1.393, 16.404], [4.959, 4.792, 19.907], [6.816, 1.403, 22.403], [10.368, 6.385, 20.247], [9.209, 5.954, 18.093], [8.57, 3.987, 23.503], [5.115, 10.026, 19.86], [9.979, 2.813, 16.479], [6.752, 2.285, 18.649], [10.318, 1.4, 22.402], [5.068, 5.238, 21.917], [3.237, 3.732, 19.974], [5.113, 4.981, 16.457], [6.876, 1.029, 20.237], [1.635, 9.78, 16.113], [0.803, 4.214, 14.333], [6.944, 6.032, 16.809], [10.005, 0.19, 12.772], [8.782, 4.943, 16.19], [4.566, 6.737, 13.69], [5.125, 0.151, 16.205], [1.441, 2.632, 15.578], [8.934, 1.907, 13.578], [4.229, 4.268, 14.614], [8.703, 0.9, 18.181], [7.398, 7.924, 13.177], [7.552, 3.606, 14.877], [5.158, 8.732, 18.011], [6.625, 1.752, 16.739], [8.467, 1.387, 15.787], [6.569, 0.628, 14.547], [5.962, 8.438, 14.946]]}, "structure_after_r2SCAN": {"cell_angstrom": [10.5, 10.5, 29.0], "elements": "O O O O O Si Si O Si Si Si Si O O O O O O Si O O O Si O Si Si O Si Si O O O O O O Si O O O O Si O O O O Si Si Si O O O Si Si Si O O O O O O O Si O O O Si O O Si Si O O Hf O O O Hf Hf O O O O Hf O O Hf O O Hf O Hf O O O Hf O O O O O Hf Hf O O O O O O O Hf O O O O O O O Hf Hf Hf Hf O O O O O Hf O O Hf Hf O O Hf Hf O O Hf Hf O Hf Hf O O Sm O Sm O O Sm Sm O Sm Sm O O O Sm O O O Sm O O", "tags": "00011101110100101100001110110011101000110001010010101100001001111000111112211211212111211122221112222112222221121112112221112222221211211211122111111111111111111111", "positions_angstrom": [[0.65, 7.372, 8.522], [7.923, 1.244, 8.751], [8.606, 9.774, 5.738], [4.009, 6.353, 16.102], [3.136, 10.109, 10.52], [7.858, 6.764, 9.891], [7.054, 9.508, 6.18], [6.874, 6.979, 11.138], [8.023, 2.827, 9.088], [7.795, 2.868, 13.264], [3.577, 5.791, 7.113], [4.529, 7.271, 14.874], [9.646, 9.429, 8.045], [1.666, 3.479, 5.186], [8.989, 7.937, 10.075], [0.365, 2.667, 7.284], [0.207, 4.688, 11.726], [0.749, 6.772, 13.391], [6.63, 6.561, 6.916], [2.725, 1.775, 6.807], [2.504, 6.864, 6.514], [7.392, 6.573, 8.36], [4.463, 0.396, 10.864], [1.173, 1.12, 11.386], [6.668, 0.274, 12.594], [6.426, 0.661, 8.488], [5.656, 0.273, 9.822], [9.304, 4.302, 11.081], [10.016, 9.482, 6.477], [9.395, 3.806, 5.413], [9.24, 2.952, 10.173], [8.723, 5.413, 10.132], [5.13, -0.152, 12.257], [0.58, 0.2, 6.294], [6.595, 2.021, 12.353], [1.262, 1.297, 7.297], [8.175, 3.65, 7.726], [7.003, 2.709, 5.487], [6.603, 3.191, 9.953], [5.136, 4.25, 12.033], [0.353, 3.848, 6.137], [1.536, 0.612, 8.726], [5.041, 6.431, 7.204], [4.314, 2.019, 11.022], [3.737, 4.37, 6.367], [10.098, 7.336, 14.415], [5.783, 1.675, 5.796], [3.136, 2.977, 5.802], [7.836, 10.027, 11.821], [4.432, 2.27, 5.069], [3.603, 8.606, 14.813], [7.929, 3.869, 6.139], [1.041, 5.199, 13.008], [1.622, 0.136, 10.224], [6.676, 9.743, 7.753], [6.801, 7.912, 6.011], [5.627, 1.62, 7.43], [6.175, 0.134, 5.354], [0.256, 7.546, 15.893], [0.434, 5.36, 6.754], [0.163, 8.031, 6.061], [10.228, 8.48, 9.209], [0.542, 9.37, 10.368], [8.259, 4.074, 12.33], [9.475, 8.768, 13.889], [0.928, 6.899, 6.967], [2.892, 5.455, 8.544], [7.207, 5.324, 6.029], [5.594, 2.985, 11.179], [4.032, 4.764, 13.132], [2.578, 5.069, 12.539], [8.842, 6.327, 14.309], [10.561, 1.703, 18.186], [1.857, 9.751, 21.552], [10.602, 7.356, 23.562], [6.985, 3.156, 19.716], [7.018, 6.834, 18.062], [3.604, 0.668, 22.035], [1.91, 5.632, 17.919], [10.607, 0.387, 19.899], [7.106, -0.702, 23.507], [5.251, 0.281, 18.037], [10.602, 5.916, 22.038], [7.069, 8.357, 19.656], [5.26, 2.831, 17.75], [8.889, 4.274, 19.432], [5.353, 7.031, 21.748], [3.626, 8.309, 19.661], [1.844, 9.488, 19.467], [0.796, 0.366, 14.447], [5.354, 8.504, 23.137], [8.865, 4.502, 21.552], [3.604, -0.702, 23.508], [8.851, 7.028, 21.75], [3.507, 1.544, 18.125], [3.481, 0.385, 19.85], [8.796, 7.854, 17.898], [7.1, 7.357, 23.565], [5.353, 1.782, 21.745], [7.105, 4.547, 23.507], [5.354, 3.254, 23.136], [1.834, 4.275, 19.407], [10.642, 8.339, 19.568], [10.607, 4.547, 23.512], [3.604, 4.549, 23.51], [3.605, 7.358, 23.563], [8.865, 9.751, 21.552], [1.856, 4.501, 21.553], [10.606, -0.704, 23.51], [10.692, 6.915, 18.068], [10.65, 3.119, 19.632], [8.854, 1.779, 21.75], [3.546, 5.618, 19.917], [1.987, 8.165, 17.781], [5.24, 5.505, 18.103], [1.853, 7.029, 21.752], [8.711, 2.772, 18.022], [3.604, 6.826, 18.177], [3.602, 5.918, 22.037], [7.101, 5.918, 22.038], [1.854, 8.504, 23.138], [1.894, 2.82, 17.654], [7.306, 5.691, 19.74], [1.689, 0.266, 17.851], [5.359, 9.755, 21.552], [10.606, 2.107, 23.559], [8.854, 8.502, 23.137], [7.102, 2.108, 23.561], [1.857, 1.779, 21.748], [1.856, 3.253, 23.137], [8.863, 9.392, 19.409], [3.606, 2.107, 23.562], [3.456, 0.905, 16.043], [5.24, 4.129, 19.527], [7.103, 0.669, 22.036], [10.634, 5.684, 19.901], [9.572, 5.24, 17.721], [8.857, 3.253, 23.137], [5.354, 9.385, 19.485], [10.261, 2.18, 16.139], [7.017, 1.643, 18.266], [10.605, 0.666, 22.036], [5.355, 4.504, 21.551], [3.524, 3.049, 19.611], [5.446, 4.359, 16.011], [7.178, 0.364, 19.844], [1.838, 9.432, 15.827], [0.678, 4.271, 14.302], [7.253, 5.542, 16.541], [10.088, 0.024, 12.381], [9.103, 4.407, 15.712], [4.713, 6.187, 13.642], [5.374, -0.412, 15.82], [1.785, 2.392, 15.122], [8.918, 1.741, 13.475], [3.886, 3.725, 14.378], [9.101, 0.15, 17.802], [7.376, 7.784, 13.08], [7.222, 3.461, 14.632], [5.377, 8.12, 17.735], [7.033, 1.114, 16.347], [8.936, 0.413, 15.464], [6.894, -0.103, 14.136], [6.02, 7.926, 14.95]]}, "notes_on_the_results": {"known_limit": "Where our DFT code holds a lanthanide's 4f shell in the core, it uses pslibrary's PAW files with an added f projector. That projector was set by agreement with VASP, so a repeat in VASP isn't wholly independent. "}, "run_times": ["melt and quench of 2 cells with the learned potential PET-MAD, 64 runs (164 atoms): 2,172 to 5,386 s each on 4 vCPUs (AMD EPYC, Intel Xeon).", "r²SCAN relaxation in our DFT code, 128 runs (164 atoms): 154 to 1,190 s each on 16 vCPUs (AMD EPYC, Intel Xeon).", "HSE06 single point in our DFT code, 4 runs (164 atoms): 457 to 624 s each on 16 vCPUs (AMD EPYC)."]}